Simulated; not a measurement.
{"formula": "Ca3Cu2Zn2As4", "space_group": "P-3m1", "property": "point defect", "of": {"defect": "Zn on Cu's site"}, "method": {"name": "r²SCAN supercell at one k-point, searched from several starting structures in PBEsol, corrected for its size, and set against HSE06's band edges", "program": "VASP 6.6.1, with our DFT code for the band edges and the permittivity, and pydefect 0.10.1 for the correction"}, "caution": "Some of these results are doubtful; see the notes after them.", "structure": {"cell": {"a": 4.155, "c": 14.911}, "sites": [["Ca", "1a", 0, 0, 0], ["Ca", "2c", 0, 0, 0.2661], ["Cu", "2d", "1/3", "2/3", 0.1347], ["Zn", "2d", "1/3", "2/3", 0.5616], ["As", "2d", "1/3", "2/3", 0.3876], ["As", "2d", "1/3", "2/3", 0.8669]], "relaxed_in": "r²SCAN", "starting_structure": "a calculated one from the Open Quantum Materials Database"}, "values": {"host_band_gap_eV": 0.67, "stable_charges": [1, 0], "transition_levels": [{"charges": "+1/0", "above_valence_band_eV": 0.64, "below_conduction_band_eV": 0.03, "kind": "probably a shallow donor"}], "formation_energy_with_fermi_level_at_valence_band_top_eV": {"+1": 0.5, "0": 1.14}, "formation_energy_with_fermi_level_in_mid_gap_eV": 0.84, "growth_for_these_energies": {"favours_the_defect": "most", "chemical_potentials_from_elements_at_0_K_eV": {"Zn": -0.2, "Cu": -0.03}, "in_equilibrium_with": ["solid Ca₂CuZn₂As₃ (structure by analogy)", "solid Cu₃Zn (structure by analogy)", "solid Ca₂ZnAs₂ (structure by analogy)"]}, "opposite_growth": {"chemical_potentials_from_elements_at_0_K_eV": {"Zn": -0.58, "Cu": -0.01}, "in_equilibrium_with": ["solid CaCuAs from the Materials Project", "solid Ca₂Cu₃As₄ from our own calculations", "solid CaCu₄As₂ (structure by analogy)"], "adds_to_formation_energy_eV": 0.4}, "unpaired_electrons": {"+1": 0, "0": 1}}, "ground_state": {"method": "r²SCAN", "program": "our DFT code", "energy_above_hull_meV_per_atom": 0, "magnetic_order": "none"}, "notes_on_the_results": {"notes": ["Charges from +1 to −1 were calculated, in a supercell of 77 atoms whose images lie 11.0 Å apart. There, at one mean-value k-point, away from Γ, VASP relaxed eleven defect structures with PBEsol, and then, with r²SCAN, the best at each charge that the defect held. A relaxation stops, often at its first step in the second functional, once it is predicted to gain under 4 meV more in the first or 8 meV in the second, and that gain is counted. One that runs out of steps may have up to 50 meV left. The size correction (after Kumagai and Oba) uses a static permittivity of 17 to 21 by axis, from our DFT code's perturbation theory with r²SCAN. That functional gives this crystal a direct gap of only 0.21 eV, so the permittivity is a rough one, from a coarse k-mesh that avoids the points of high symmetry.", "Aligned by the mean electrostatic potential, HSE06's valence-band top lies 0.24 eV below r²SCAN's, and its conduction-band bottom 0.21 eV above r²SCAN's, whose gap is 0.21 eV with the supercell's settings. Unless it is said below, a deep level stays put while those edges move, so its depth changes by that edge's shift.", "At a charge of 0 the electron has a wide orbital made of the band's own states, so that electron's energy is counted from the conduction-band bottom, and moves with it from r²SCAN to HSE06.", "At a charge of +1, it has 3 As at 2.43 Å, where Cu had 3 As at 2.40 Å. At a charge of 0, with one unpaired electron, it has 3 As at 2.43 Å, where Cu had 3 As at 2.40 Å.", "At a charge of −1 the extra electrons spread widely from each of the search's usual starting structures that settled in PBEsol, whose conduction band lies too low. A DX centre isn't ruled out.", "With the Fermi level at the valence-band top, the formation energy is 2.07 eV at a charge of −1. By these runs that charge is never stable, and in a larger cell the defect may not keep it.", "The level (+1/0) is probably shallow, since nearly all of its depth is the correction for the cell's size. Only the nearest neighbours are listed, so longer bonds may be left out.", "The remaining notes are on the crystal's structure and ground state.", "In r²SCAN, a gap as narrow as this crystal's is often half the real one, or less."], "on_the_method": {"known_error": "This sort of defect wasn't checked systematically, but donors' levels deeper than 0.1 eV were 0.4 eV from measured ones on average, and anion vacancies' 0.6 eV; formation energies were 0.5 eV off for Schottky and Frenkel pairs, nearly all in halides, and a like calculation of neutral oxygen vacancies was 0.8 eV off."}}, "run_times": {"this_property": ["Our DFT code, r²SCAN single point (11 atoms, 72 k-points): 8 s on 4 vCPUs (AMD EPYC).", "Our DFT code, HSE06 single point with band energies, 3 runs (11 atoms, 98 k-points): from 69 s (bands at 1 k-point) to 2.2 min (bands at 4 k-points) on 16 vCPUs (AMD EPYC), summing to 4.7 min.", "Our DFT code, r²SCAN single point with band energies (11 atoms, 98 k-points, bands at 4 k-points): 7 s on 4 vCPUs (AMD EPYC).", "Our DFT code, r²SCAN DFPT permittivity and Born charges with their ground state (11 atoms, 54 k-points): 3.0 min on 16 vCPUs (AMD EPYC).", "Our DFT code, r²SCAN DFPT Γ-point phonons with their ground state (11 atoms, 54 k-points): 8.1 min on 16 vCPUs (AMD EPYC).", "pydefect, finite-size charge corrections, 10 runs: 2 s each on 4 vCPUs (AMD EPYC), summing to 20 s.", "Its runs, timed or not, include those on the perfect crystal, and any on an element, but not those behind its hull of competing phases."]}}